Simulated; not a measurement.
{"formula": "BaB2C2", "space_group": "I4/mcm", "property": "electric field gradients and quadrupole couplings", "method": {"name": "r²SCAN", "program": "dft", "known_error": "In our tests on 74 crystals, 83 quadrupole couplings of various elements lay typically 10% from the measured ones, and within 25% four times in five, though small ones can be far off."}, "notes": ["The gradients are for atoms at rest. Vzz is the tensor's principal value of largest size. A coupling is the size of eQVzz/h, for the isotope's tabulated quadrupole moment Q (Stone, IAEA, INDC(NDS)-0833, 2021)."], "caution": "The crystal's structure or ground state is in some doubt; see the notes after the results.", "values": {"sites": {"Ba": {"Vzz_1e21_V_per_m2": -18.7, "asymmetry": 0.0, "isotope": "137Ba", "quadrupole_coupling_size_MHz": 107, "highest_NQR_line_MHz": 53.3}, "B": {"Vzz_1e21_V_per_m2": 2.7, "asymmetry": 0.13, "Vzz_axis": "along c", "isotope": "11B", "quadrupole_coupling_size_MHz": 2.65, "highest_NQR_line_MHz": 1.33}, "C": {"Vzz_1e21_V_per_m2": 2.84, "asymmetry": 0.0}}}, "structure": {"cell": {"a": 5.424, "c": 9.043}, "sites": [["Ba", "4a", 0, 0, 0.25], ["B", "8h", 0.1403, 0.6403, 0], ["C", "8h", 0.3425, 0.8425, 0]], "relaxed_in": "r²SCAN", "starting_structure": "a calculated one from the Open Quantum Materials Database"}, "ground_state": {"method": "r²SCAN", "program": "dft", "energy_above_hull_meV_per_atom": 29, "magnetic_order": "none"}, "notes_on_the_results": {"notes": ["By Löwdin's projections, B's p orbital along the axis of Vzz holds 0.60 electrons, and the two across it 0.82 each on average. These counts move charge from anions to cations, so they compare only between sites with like neighbours, and to about 0.03 electron. In our tests such counts followed large changes of a gradient, but not always those of about 10%.", "The remaining notes are on the crystal's structure and ground state.", "In r²SCAN, a gap as narrow as this crystal's is often half the real one, or less."]}, "run_times": {"this_property": ["r²SCAN single point with electric field gradients (10 atoms, 288 k-points): 6 s on 4 vCPUs (AMD EPYC).", "r²SCAN single point (10 atoms, 288 k-points): 7 s on 4 vCPUs (AMD EPYC).", "Together these used 52 vCPU-seconds."]}}